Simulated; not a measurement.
{"formula": "Sc4Ir2Ga", "space_group": "R-3m", "property": "electric field gradients and quadrupole couplings", "method": {"name": "r²SCAN", "program": "dft", "known_error": "These runs use's own PAW data, which differ from the ground state's."}, "notes": ["The gradients are for atoms at rest. Vzz is the tensor's principal value of largest size. A coupling is the size of eQVzz/h, for the isotope's tabulated quadrupole moment Q (Stone, IAEA, INDC(NDS)-0833, 2021). A site's number counts its element's sites in the structure's order.", "Spin–orbit coupling is left out, which can move the gradients at and beside Ir. In our tests it moved some heavy elements' by next to nothing, and Bi's in Bi₂Se₃ by over half."], "caution": "Some of these results are doubtful; see the notes after them.", "structure": {"cell": {"a": 4.589, "c": 21.971}, "sites": [["Sc", "6c", 0, 0, 0.1303], ["Sc", "6c", 0, 0, 0.3825], ["Ir", "6c", 0, 0, 0.2534], ["Ga", "3a", 0, 0, 0]], "relaxed_in": "r²SCAN", "starting_structure": "a calculated one from the Alexandria database"}, "values": {"sites": {"Sc1": {"Vzz_1e21_V_per_m2": -3.15, "asymmetry": 0.0, "isotope": "45Sc", "quadrupole_coupling_size_MHz": 16.7, "highest_NQR_line_MHz": 3.59}, "Sc2": {"Vzz_1e21_V_per_m2": 2.88, "asymmetry": 0.0, "isotope": "45Sc", "quadrupole_coupling_size_MHz": 15.3, "highest_NQR_line_MHz": 3.28}, "Ir": {"Vzz_1e21_V_per_m2": 3.15, "asymmetry": 0.0, "Vzz_axis": "along c (towards a neighbouring Sc)", "isotope": "191Ir", "quadrupole_coupling_size_MHz": 62.1, "highest_NQR_line_MHz": 31.1}, "Ga": {"Vzz_1e21_V_per_m2": -1.43, "asymmetry": 0.0, "isotope": "69Ga", "quadrupole_coupling_size_MHz": 5.93, "highest_NQR_line_MHz": 2.97}}}, "ground_state": {"method": "r²SCAN", "program": "dft", "energy_above_hull_meV_per_atom": 21, "magnetic_order": "none"}, "notes_on_the_results": {"notes": ["By Löwdin's projections in the DFT code, Ir's d orbitals hold 8.15 electrons, and dxy + dx²−y² − (dxz + dyz)/2 − dz² is +0.02, with z along the axis of Vzz. These counts move charge from anions to cations, so they compare only between sites with like neighbours, and to about 0.03 electron. A positive imbalance makes Vzz more positive, but uneven p orbitals, which aren't counted, often outweigh it.", "The gradient at Ir is less sure than the known error says.", "At Sc1, Sc2 and Ga, a coarser mesh of k-points may change the gradient by up to a quarter, or by 0.04 × 10²¹ V/m² where it is small."]}, "run_times": {"this_property": ["r²SCAN single point with electric field gradients (7 atoms, 2,916 k-points): 1.8 min on 4 vCPUs (Intel Xeon).", "r²SCAN single point with electric field gradients on a coarser k-mesh as a check (7 atoms, 1,372 k-points): 24 s on 4 vCPUs (Intel Xeon).", "r²SCAN single point (7 atoms, 864 k-points): 18 s on 4 vCPUs (AMD EPYC).", "Together these used 9.9 vCPU-minutes."]}}